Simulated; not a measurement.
{"formula": "Na4TlF5", "space_group": "C2/m", "property": "band gap", "method": {"name": "HSE06, without phonons or spin–orbit coupling, but for the values that name the coupling", "program": "dft", "known_error": "In our tests on ten halides of Tl or Pb, HSE06 without spin–orbit coupling missed the measured gap by 0.3 eV on average, either way."}, "notes": ["The change that spin–orbit coupling makes to the gap is from HSE06 made self-consistent with it.", "In our tests on five halides of Tl or Pb, HSE06's gap with the coupling was 0.4 to 1.0 eV narrower than the measured one.", "Coordinates of k are in the reciprocal axes of the conventional cell."], "structure": {"cell": {"a": 11.141, "b": 3.347, "c": 8.666, "beta": 118.48}, "sites": [["Na", "4i", 0.1927, 0, 0.7692], ["Na", "4i", 0.402, 0, 0.5937], ["Tl", "2a", 0, 0, 0], ["F", "2c", 0, 0, 0.5], ["F", "4i", 0.2092, 0, 0.3261], ["F", "4i", 0.3919, 0, 0.1428]], "relaxed_in": "r²SCAN", "starting_structure": "a calculated one from the Alexandria database"}, "values": {"band_gap_eV": 3.98, "gap_type": "direct", "valence_top_at": "zone-boundary point k = (0.5, 0.5, −0.5)", "conduction_bottom_at": "zone-boundary point k = (0.5, 0.5, −0.5)", "least_direct_gap_eV": 3.98, "band_gap_with_spin_orbit_eV": 3.76, "least_direct_gap_with_spin_orbit_eV": 3.76}, "ground_state": {"method": "r²SCAN", "program": "dft", "energy_above_hull_meV_per_atom": 61, "band_gap_eV": 3.47, "band_gap_with_spin_orbit_eV": 3.25, "magnetic_order": "none"}, "run_times": {"this_property": ["HSE06 single point with band energies, 2 runs (10 atoms): 6 s (30 k-points, bands at 1 k-point) and 14 s (36 k-points, bands at 4 k-points) on 16 vCPUs (Intel Xeon).", "HSE06+SOC single point with band energies (10 atoms, 30 k-points, bands at 1 k-point): 65 s on 16 vCPUs (Intel Xeon).", "Together these used 23 vCPU-minutes."]}}